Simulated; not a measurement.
{"formula": "Nb15MoO41", "space_group": "C2", "property": "surface energy and work function", "of": {"face": "(2 0 -1)", "terminations": ["O (out of 4 O), with Nb at 0.55 Å, half a plane of O at 0.84 Å, Nb at 1.40 Å, 2 O at 1.66 Å and NbO at 2.25 Å beneath it as cut", "O, with half a plane of O at 1.00 Å, Mo at 1.42 Å, Nb at 1.56 Å, 3 O (out of 4 O) at 1.85 Å and Nb at 2.41 Å beneath it as cut"]}, "method": {"name": "r²SCAN on a slab", "program": "dft", "known_error": "In our r²SCAN tests on four faces of Fe and Ni, work functions were 0.25 to 1.0 eV too low, and Fe's mean surface energy matched measurement; other magnets' are untested."}, "notes": ["The slab was started in the crystal's magnetic order, and no other was tried at the face.", "The surface stress is rough: in our test on one face of a metal, it went from 0.8 to 1.9 N/m with the mesh and the thickness.", "The cut isn't flat, but goes round some atoms.", "The cut breaks 13.9 Nb–O (2.15 to 2.30 Å) bonds per nm², for the two new faces together.", "The slab's two sides differ, so its energy and stress are their means, and any pair of numbers is in the order of the terminations.", "The slab is bare and stoichiometric. A learned potential (PET-OMat) chose its cut and starting positions, from which r²SCAN relaxed it, with its middle held. A reconstruction may have been missed, and no other thickness was tried.", "The remaining notes are on the crystal's structure and ground state.", "Without a U, r²SCAN can turn an insulating oxide or halide with moments into a metal.", "r²SCAN can give a metal moments that are too large, or that the real one lacks, and can choose the wrong order."], "caution": "The crystal's structure or ground state is in some doubt; see the notes after the results.", "values": {"mean_surface_energy_J_per_m2": 0.82, "work_function_eV": [5.27, 7.51], "mean_tensile_surface_stress_averaged_over_directions_N_per_m": 2.8, "outer_atoms_move_out_from_slab_middle_A": [{"O": 0.01}, {"O": -0.05}]}, "structure": {"cell": {"a": 22.409, "b": 3.837, "c": 20.352, "beta": 114.57}, "sites": [["Nb", "2a", 0, 0, 0], ["Nb", "4c", 0.0029, 0.9735, 0.269], ["Nb", "4c", 0.0992, 0.4772, 0.686], ["Nb", "4c", 0.1341, 0.9367, 0.1941], ["Nb", "4c", 0.1309, 0.9723, 0.9248], ["Nb", "4c", 0.1391, 0.9635, 0.4635], ["Nb", "4c", 0.2295, 0.468, 0.61], ["Nb", "4c", 0.2351, 0.4717, 0.8807], ["Mo", "2b", 0, 0.2198, 0.5], ["O", "2a", 0, 0.4807, 0], ["O", "4c", 0.0131, 0.4728, 0.7175], ["O", "4c", 0.0196, 0.4713, 0.5787], ["O", "4c", 0.0676, 0.966, 0.0992], ["O", "4c", 0.0686, 0.9689, 0.2388], ["O", "4c", 0.0682, 0.972, 0.8244], ["O", "4c", 0.0701, 0.9709, 0.5119], ["O", "4c", 0.0697, 0.9757, 0.9619], ["O", "4c", 0.0702, 0.9695, 0.3754], ["O", "4c", 0.0744, 0.9736, 0.6856], ["O", "4c", 0.1384, 0.4605, 0.2018], ["O", "4c", 0.1505, 0.4683, 0.4927], ["O", "4c", 0.1507, 0.4721, 0.9172], ["O", "4c", 0.1554, 0.4719, 0.6412], ["O", "4c", 0.1584, 0.4724, 0.78], ["O", "4c", 0.2056, 0.9718, 0.0218], ["O", "4c", 0.2055, 0.9678, 0.159], ["O", "4c", 0.2077, 0.9704, 0.4349], ["O", "4c", 0.2084, 0.9659, 0.2994], ["O", "4c", 0.2107, 0.9688, 0.583], ["O", "4c", 0.2128, 0.9718, 0.8849]], "relaxed_in": "r²SCAN", "starting_structure": "a guess, made by putting other elements into another crystal's structure, and relaxing or resizing it with learned potentials", "slab": {"atoms": 57, "thickness_A": 11.1, "surface_cell": {"a": 3.84, "b": 18.81, "gamma": 84.1}}}, "ground_state": {"method": "r²SCAN", "program": "dft", "energy_above_hull_meV_per_atom": 23, "magnetic_order": "ferromagnetic", "kind_of_order_is_decided_in_this_method": false}, "notes_on_the_results": {"notes": ["The remaining notes are on the crystal's structure and ground state.", "The magnetic order is undecided, since a rougher run with opposed spins, which are slight within the atomic spheres, ended near or below parallel spins and wasn't followed up.", "The ground state's Fermi level lies about 0.3 eV below a gap of about 2.1 eV, with 1 hole between them for every 57 atoms. A functional without exact exchange, or a high symmetry, can spread out a carrier that the real crystal traps."]}, "run_times": {"this_property": ["The learned potential PET-OMat, first guess at the structure, which DFT may not use (57 atoms): 17 s on 4 vCPUs (Intel Xeon).", "The learned potential PET-OMat, screening and relaxations of candidate slabs, 4 runs: from 1.9 min (at most 96 atoms, 1 face) to 20 min (at most 175 atoms, 12 faces) on 16 vCPUs (AMD EPYC), summing to 28 min.", "r²SCAN relaxation in a fixed cell, 4 runs (spin-polarised, cell with vacuum): from 5.3 min (57 atoms, 20 k-points, 12 steps) to 18 min (114 atoms, 20 k-points, 10 steps) on 16 vCPUs (AMD EPYC), summing to 38 min.", "r²SCAN single point, 5 runs (spin-polarised): from 4.5 min (57 atoms, 45 k-points, cell with vacuum) to 11 min (57 atoms, 270 k-points) on 16 vCPUs (AMD EPYC), summing to 36 min.", "r²SCAN single point, 2 runs (57 atoms, spin-polarised): 8.9 min (360 k-points) and 9.3 min (300 k-points) on 32 vCPUs (AMD EPYC).", "r²SCAN single point with band energies (57 atoms, 75 k-points, bands at 26 k-points, spin-polarised, cell with vacuum): 5.3 min on 16 vCPUs (AMD EPYC).", "Together these used 38 vCPU-hours.", "These runs were for 4 cuts of its faces together."]}}